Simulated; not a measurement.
{"formula": "Tb3Co11B4", "space_group": "P6/mmm", "property": "a calculation that gave no result", "of": {"calculation": "small strains"}, "method": {"name": "small strains, for the crystal as relaxed in r²SCAN", "program": "Our DFT code for the ground state"}, "notes": ["The remaining notes are on the crystal's structure and ground state.", "Tb is calculated as trivalent, with its 4f electrons held in the core, so their moment and levels are left out. Its PAW file is pslibrary's, regenerated with an added f projector that was set by agreement with VASP.", "r²SCAN puts the magnetic metals Cr, Fe and Co too low in energy beside many of their compounds, so one that has been made can seem unstable, most of all where that element is among its competing phases.", "r²SCAN can give a metal moments that are too large, or that the real one lacks, and can choose the wrong order."], "caution": "The crystal's structure or ground state is in some doubt; see the notes after the results.", "structure": {"cell": {"a": 5.034, "c": 9.665}, "sites": [["Tb", "1a", 0, 0, 0], ["Tb", "2e", 0, 0, 0.3444], ["Co", "2c", "1/3", "2/3", 0], ["Co", "3g", 0.5, 0, 0.5], ["Co", "6i", 0.5, 0, 0.1999], ["B", "4h", "1/3", "2/3", 0.3519]], "relaxed_in": "r²SCAN", "starting_structure": "a calculated one from the Materials Project"}, "ground_state": {"method": "r²SCAN", "program": "our DFT code", "energy_above_hull_meV_per_atom": 41, "magnetic_order_without_4f_moments": "ferromagnetic", "kind_of_order_is_decided_in_this_method": false}, "notes_on_the_results": {"notes": ["A strained cell's electrons did not reach self-consistency.", "The remaining notes are on the crystal's structure and ground state.", "The magnetic order is undecided, since the lowest states are too close to rank with confidence."]}, "run_times": {"this_calculation": ["Our DFT code, r²SCAN relaxation in a fixed cell for the elastic constants, 3 runs (18 atoms, 1,372 k-points, spin-polarised, 5 steps): 4.0 to 4.2 min each on 16 vCPUs (AMD EPYC), summing to 12 min.", "Our DFT code, r²SCAN relaxation in a fixed cell for the elastic constants, 4 runs (18 atoms, 1,372 k-points, spin-polarised, 5 steps): 47 s to 3.6 min each on 16 vCPUs (AMD EPYC), summing to 9.1 min.", "Our DFT code, r²SCAN relaxation in a fixed cell for the elastic constants, with its SCF unconverged, 4 runs (18 atoms, 1,372 k-points, spin-polarised): 14 to 28 min each on 16 vCPUs (AMD EPYC), summing to 83 min.", "Together these used 28 vCPU-hours."]}}